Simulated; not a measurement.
{"formula": "LaAg2Br5", "space_group": "C2/c", "property": "relaxed structure and formation energy", "method": {"name": "r²SCAN+rVV10", "program": "dft"}, "notes": ["The hull is built from a list of measured and predicted phases of these elements, in the same method. Most of those were relaxed by a learned potential and then loosely by DFT, which in a few left the potential's cell as it was.", "In our tests the cohesive energies of 22 transition metals missed by 0.4 eV per atom on average, and a compound carries its elements' errors in proportion.", "A label such as Br1 counts that element's sites, in the structure's order.", "Our list of phases has no other structure of this formula, so none was compared.", "r²SCAN+rVV10 puts Cu's and Ag's filled d levels too high, so such a compound's gap is typically 1 to 2 eV too narrow, and can close."], "caution": "Some of these results are doubtful; see the notes after them.", "values": {"formation_energy_eV_per_atom": -1.29, "energy_above_hull_meV_per_atom": 78, "cohesive_energy_eV_per_atom": 3.54, "band_gap_eV": 2.9, "gap_is_direct": false, "least_direct_gap_eV": 2.94, "density_g_per_cm3": 5.14, "volume_Å3_per_atom": 30.43, "magnetic_order": "none", "dimensions_of_bonding": 3, "is_polar": false, "nearest_neighbours_Å": {"Ag–Br": 2.73, "La–Br": 2.91}, "neighbours": {"Ag": "6 Br at 2.73 to 3.24 Å [AgBr₆ octahedron, uneven bonds, angles 80 to 100°]", "La": "6 Br (2 at 2.91, 2 at 2.96 and 2 at 2.97 Å) [LaBr₆ octahedron, angles 86 to 94°]", "Br1": "2 La at 2.97 Å and 2 Ag at 3.24 Å", "Br2": "3 Ag (1 at 2.79, 1 at 2.88 and 1 at 2.97 Å) and 1 La at 2.96 Å", "Br3": "2 Ag at 2.73 and 2.75 Å and 1 La at 2.91 Å"}, "shortest_distances_of_other_pairs_Å": {"Ag–Ag": 3.82, "Ag–La": 3.87}, "lowest_mixture_of_other_formulas": [{"formula": "AgBr", "space_group": "Fm-3m", "share_of_atoms": 0.5, "formation_energy_eV_per_atom": -0.436, "structure_is_from": "the Materials Project"}, {"formula": "LaBr3", "space_group": "P6_3/m", "share_of_atoms": 0.5, "formation_energy_eV_per_atom": -2.301, "structure_is_from": "the Materials Project"}], "energy_above_that_mixture_meV_per_atom": 78}, "structure": {"cell": {"a": 13.67, "b": 7.312, "c": 10.566, "beta": 112.76}, "sites": [["Ag", "8f", 0.1132, 0.4545, 0.1863], ["La", "4a", 0, 0, 0], ["Br", "4e", 0, 0.8129, 0.25], ["Br", "8f", 0.0967, 0.3383, 0.4469], ["Br", "8f", 0.2115, 0.147, 0.1473]], "relaxed_in": "r²SCAN+rVV10", "before_relaxation": {"source": "a calculated one from the Alexandria database", "space_group": "C2/c", "cell": {"a": 13.998, "b": 7.736, "c": 11.015, "beta": 115.21}, "sites": [["Ag", "8f", 0.1291, 0.4249, 0.1667], ["La", "4a", 0, 0, 0], ["Br", "4e", 0, 0.8548, 0.25], ["Br", "8f", 0.0794, 0.3341, 0.4464], ["Br", "8f", 0.2205, 0.1203, 0.1428]]}}, "notes_on_the_results": {"notes": ["DFT reaches this structure both by itself and after a learned potential has taken the relaxation's first steps. No distortion of lower symmetry was looked for, except any that an order of spins or orbitals brings, so the crystal may be unstable against one.", "The crystal's relaxation moved far from the starting structure.", "Through its 6 Br, Ag shares a face with 1 Ag, edges with 1 Ag and 2 La, and corners with 4 Ag (Ag–Br–Ag 131 to 133°) and 3 La. Through its 6 Br, La shares edges with 4 Ag, and corners with 6 Ag and 2 La (La–Br–La 125°).", "The formation energy is relative to fcc Ag, double hcp La and solid Br₂.", "No moments survive from a start with parallel spins.", "The band gap is indirect, from the zone-boundary point k = (1, 0, 0) to Γ. The least direct gap lies at Γ. Here k is in the reciprocal axes of the conventional cell."], "on_the_method": {"known_error": "On compounds with a large volume per atom in our tests, it missed measured formation enthalpies by 0.06 eV per atom and volumes by 1.7% on average. Its competing phases and elements may have used any of our builds. Put on one zero, their energies agreed within 0.13 meV per atom in nine of ten, but about one magnetic run in fifty ended in another state."}}, "run_times": {"relaxation_and_ground_state": ["The learned potential PET-MAD, first guess at the structure, which DFT may not use (16 atoms): 17 s on 4 vCPUs (AMD EPYC).", "r²SCAN+rVV10 single point, 2 runs (16 atoms, 18 k-points, spin-polarised): 39 to 40 s each on 4 vCPUs (Intel Xeon).", "r²SCAN+rVV10 single point (16 atoms, 100 k-points): 15 s on 16 vCPUs (Intel Xeon).", "r²SCAN+rVV10 relaxation, 2 runs (16 atoms): 15 s (18 k-points, 7 steps) and 18 s (12 k-points, 6 steps) on 16 vCPUs (Intel Xeon).", "r²SCAN+rVV10 single point with band energies, 3 runs (16 atoms, 30 k-points): from 8 s (bands at 20 k-points) to 15 s (bands at 62 k-points) on 16 vCPUs (Intel Xeon), summing to 35 s.", "Together these used 29 vCPU-minutes."]}}